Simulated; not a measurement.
{"formula": "TaNbMo6", "space_group": "Amm2", "property": "orbital make-up of the electronic states", "method": {"name": "r²SCAN, with Löwdin's projections of the states", "program": "our DFT code", "known_error": "In our tests on 61 crystals, our DFT code and VASP agreed within 0.05 eV on a centre and 1 point on a share nine times in ten, but another choice of orbitals often changes a share by 10 to 60% of itself, and typically moves a centre by 0.1 eV, or by 0.3 for an early metal's d and 0.7 for a metal's p."}, "notes": ["Our DFT code projects the states on free atoms' orbitals, made orthogonal by Löwdin's method, and our own script averages over energy, so counts and shares are approximate.", "A shell's centre is the mean energy of the middle 80% of its filled states, over all its element's atoms, and its marks are the means around their 10% and 90% points. Its count includes its share of the bonds, so a formally empty shell has one too.", "Energies are from the Fermi level, and states are counted down to −17 eV. A shell may have gaps between its marks, so its centre is a mean and needn't be a level. Weight in a distant band can pull a mark far out, and the centre too.", "Densities of states are of both spins, and are converged to about 5%, except beside narrow peaks and in dips. Those at the Fermi level are averaged over about 0.1 eV, so beside a steep edge they take in its tail.", "The rest of the states lies in shells that aren't named, such as most elements' outer s, or in no orbital, as between the atoms. Most metals' empty p shells aren't projected on, so their neighbours' counts and shares take in part of that weight.", "These states are calculated without spin–orbit coupling, which would split Ta 5d."], "values": {"filled_shells": {"Ta 5d": {"electrons_per_atom": 3.9, "centre_eV": -2.42, "lower_mark_eV": -4.3, "upper_mark_eV": -0.8}, "Nb 4d": {"electrons_per_atom": 4.2, "centre_eV": -2.43, "lower_mark_eV": -4.4, "upper_mark_eV": -0.8}, "Mo 4d": {"electrons_per_atom": 5.2, "centre_eV": -2.61, "lower_mark_eV": -4.4, "upper_mark_eV": -0.9}}, "states_at_the_fermi_level_per_eV_per_atom": 0.41, "mean_states_per_eV_per_atom_in_ranges_from_the_fermi_level": {"−1.5 to 0 eV": 0.95, "−0.3 to 0 eV": 0.41, "0 to 0.3 eV": 0.49, "0 to 1.5 eV": 0.73}, "shares_at_the_fermi_level_percent": {"Mo 4d": 63, "Nb 4d": 10, "Ta 5d": 8, "the rest": 19}, "states_at_the_fermi_level_per_eV_per_atom_of_its_element": {"Ta 5d": 0.28, "Nb 4d": 0.32, "Mo 4d": 0.35}}, "structure": {"cell": {"a": 4.508, "b": 8.984, "c": 6.375}, "sites": [["Ta", "2a", 0, 0, 0], ["Nb", "2b", 0.5, 0, 0.258], ["Mo", "2a", 0, 0, 0.5054], ["Mo", "2b", 0.5, 0, 0.7513], ["Mo", "4d", 0, 0.2499, 0.2526], ["Mo", "4e", 0.5, 0.2487, 0.0041]], "relaxed_in": "r²SCAN", "starting_structure": "a calculated one from the Alexandria database"}, "ground_state": {"method": "r²SCAN", "program": "our DFT code", "energy_above_hull_meV_per_atom": 27, "magnetic_order": "none"}, "notes_on_the_results": {"notes": ["Within 1.5 eV of the Fermi level the density of states, per eV and atom and averaged over about 0.1 eV, is highest (1.67) at −1.35 eV. Within 1.5 eV of the Fermi level it is lowest (0.39) at −0.05 eV.", "The remaining notes are on the crystal's structure and ground state.", "Another structure of this formula, one from OQMD in space group P4/mmm, lies 18 meV per atom below the crystal."]}, "run_times": {"this_property": ["Our DFT code, r²SCAN single point with density of states (8 atoms, 392 k-points, 2,535-point k-mesh for the density of states): 33 s on 16 vCPUs (AMD EPYC)."]}}